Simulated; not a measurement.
{"material": "amorphous Si₇₀Ti₂₁Al₉ oxide", "nominal_atomic_percent": {"Al": 3.05, "O": 66.16, "Si": 23.69, "Ti": 7.11}, "how_its_cells_were_made": "The learned potential PET-MAD-S 1.6 cooled 6 melts of about 100 atoms (starting temperature 3700 to 4500 K) at 80 to 98 K/ps, with its pressure corrected to DFT's, to 45% of their starting temperature, and then to 300 K in a few ps. VASP, in r²SCAN+rVV10 without spin, then relaxed each glass's atoms and volume at 0 K. Springs kept the hot anions from pairing. So fast a quench leaves more disorder than a real glass has, and the composition may really crystallise or unmix.", "cell": "Number 2 of 6. One cell's values scatter about the glass's.", "atoms_in_the_cell": {"Al": 2, "O": 65, "Si": 24, "Ti": 7}, "structure": {"method": "A learned potential's quench, last relaxed in r²SCAN+rVV10 by our DFT code.", "cubic_cell_side_angstrom": 11.347, "positions_angstrom": {"Al": [[6.37, 8.77, 11.32], [9.92, 1.81, 8.79]], "O": [[5.81, 7.4, 10.47], [7.01, 0.56, 0.52], [7.69, 1.84, 2.64], [4.35, 0.86, 10.7], [7.54, 4.09, 8.66], [1.0, 4.04, 7.22], [7.29, 2.02, 5.81], [1.73, 5.4, 4.79], [10.14, 3.74, 1.99], [6.48, 9.0, 7.47], [3.93, 7.73, 5.64], [3.47, 3.24, 11.24], [0.78, 2.34, 3.43], [7.79, 9.24, 5.22], [10.25, 1.21, 2.05], [9.86, 0.06, 9.19], [7.14, 9.92, 9.94], [8.64, 10.88, 3.31], [5.34, 2.27, 1.43], [2.02, 9.63, 5.5], [6.58, 5.24, 6.68], [8.34, 4.16, 11.31], [2.74, 2.79, 5.13], [4.79, 7.23, 8.06], [9.09, 8.21, 3.27], [0.22, 7.45, 5.39], [3.09, 0.8, 3.49], [8.67, 5.99, 1.82], [5.08, 5.07, 9.39], [6.07, 2.87, 10.39], [9.86, 8.9, 9.75], [1.65, 7.91, 0.82], [8.48, 1.96, 9.92], [9.16, 10.53, 0.36], [2.22, 7.03, 7.56], [5.03, 2.65, 7.39], [0.97, 5.51, 9.35], [8.91, 4.12, 5.81], [8.91, 9.68, 7.46], [10.67, 5.54, 0.21], [3.21, 6.72, 10.04], [10.03, 5.19, 8.07], [4.07, 9.71, 3.87], [11.02, 3.05, 9.28], [1.18, 8.19, 9.67], [9.52, 1.82, 4.5], [6.56, 0.25, 8.02], [3.0, 3.24, 2.49], [4.87, 0.38, 5.42], [5.12, 9.87, 0.41], [3.85, 5.18, 6.73], [0.98, 2.68, 0.89], [10.09, 8.05, 0.9], [2.23, 7.75, 3.69], [2.72, 10.1, 10.81], [4.68, 10.1, 9.14], [8.4, 7.14, 6.82], [0.19, 6.36, 2.87], [9.58, 1.91, 7.12], [0.1, 9.75, 7.68], [1.99, 5.14, 1.0], [0.29, 9.98, 0.01], [7.5, 8.32, 1.16], [10.4, 9.88, 4.9], [5.64, 0.16, 2.9]], "Si": [[9.04, 1.08, 3.14], [8.98, 9.55, 4.16], [6.41, 1.18, 1.93], [4.41, 11.29, 3.92], [1.86, 6.83, 9.14], [2.36, 3.58, 1.03], [9.44, 4.83, 0.98], [4.77, 6.64, 9.58], [1.05, 6.74, 4.18], [3.73, 6.83, 6.94], [8.87, 2.48, 5.82], [1.56, 9.03, 11.01], [0.04, 4.43, 8.51], [6.19, 10.13, 8.57], [8.76, 7.61, 1.81], [4.8, 2.32, 11.24], [2.4, 2.27, 3.64], [7.88, 8.66, 6.73], [7.6, 3.35, 10.12], [3.09, 8.72, 4.66], [11.22, 2.52, 2.07], [10.08, 9.93, 8.51], [10.18, 9.34, 11.28], [4.23, 10.59, 10.65]], "Ti": [[8.45, 5.3, 7.12], [0.69, 6.38, 1.12], [2.32, 4.28, 6.04], [0.33, 9.18, 5.95], [5.89, 1.28, 6.62], [5.66, 4.32, 7.84], [8.15, 0.1, 10.59]]}}, "density": {"method": "The volume that VASP's r²SCAN+rVV10 gave after the learned potential's quench.", "known_error": "It was 4% from the measured density (root mean square) in 45 oxide glasses and dense films.", "g_per_cm3": 2.39}, "thermal_conductivity": {"method": "Calculated by the harmonic theory of Allen and Feldman, in r²SCAN+rVV10 without spin, by our plane-wave PAW DFT code. That relaxed the cell's atoms again at its volume, to 0.003 eV/Å, and found its force constants by perturbation theory, at 500 eV and Γ. They were interpolated to 4×4×4 wavevectors, with the long-ranged forces of the Born charges. A mode's diffusivity sums its couplings to the others by the heat flux, and we gave that sum's delta function a Gaussian's standard deviation of 1.5 meV, which is four spacings of the lower half of the modes. The modes have Bose–Einstein statistics, and the structure is frozen at every temperature. Anharmonicity, the long free paths of sound waves, any electrons' heat and a film's interfaces are left out.", "known_error": "It usually reads low, and it failed its check on films. For about 55 bulk oxide glasses at room temperature, it gave a median 0.8 of the measured value, and 0.65 to 1.1 for eight in ten. About a quarter of those were measured as diffusivities, which we multiplied by our own heat capacities. For 19 oxide and nitride films the median was 0.8 too, but that range was 0.5 to 1.6, and it predicted the changes between one laboratory's films no better than assuming none. In–Zn and In–Ga–Zn oxides read 0.45 to 0.75, and no oxide of Hf or Zr could be checked. Other temperatures are nearly unchecked, and the cold values can be much lower still, as Si₃N₄'s was at 100 K.", "at_300_k_w_per_m_k": 0.825, "along_x_y_and_z_at_300_k_w_per_m_k": [0.852, 0.904, 0.72], "by_temperature_w_per_m_k": {"100 K": 0.422, "150 K": 0.579, "200 K": 0.687, "250 K": 0.766, "300 K": 0.825, "400 K": 0.909, "500 K": 0.961, "600 K": 0.996}}, "dielectric_response": {"method": "Perturbation theory in r²SCAN+rVV10 by our DFT code, on a shifted 2×2×2 mesh, with the ions' part from the harmonic modes at Γ. One soft mode can dominate that part in a cell.", "known_error": "These weren't themselves checked against measurements. In 356 oxide cells both constants were a median 2% above those of a method in VASP, whose static constant erred by about 25% against measured oxides. That one was 1.6 to 1.8 times too high for five of nine films with much La or Zr, and only 0.4 to 0.6 of the four highest measured constants, those of Nb₂O₅, SrTa₂O₆, LaLuO₃ and a bismuth borate.", "electronic_dielectric_constant": 2.48, "static_dielectric_constant": 5.21, "mean_born_charges_e": {"Al": 2.63, "O": -1.74, "Si": 3.38, "Ti": 3.8}}, "run_times": ["r²SCAN+rVV10 relaxation, perturbation theory with a field and Allen–Feldman sums in our DFT code (98 atoms): 517 s on 16 vCPUs (AMD EPYC)."]}